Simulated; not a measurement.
{"formula": "Sr2CoAuN", "space_group": "P4/mmm", "property": "magnetic moments under pressure", "method": {"name": "r²SCAN, from cells of slightly less and more volume with the shape and atoms relaxed, at 0 K", "program": "dft", "known_error": "In our tests of r²SCAN on three strongly magnetic metals, the net moment's fall with pressure was within 12% of the measured one in two of them, but three times too small in YFe₂, and in 29 crystals whose d ln m/d ln V was 1 or more, another meta-GGA found no magnetic order in half, and typically differed by a factor of two in the rest."}, "notes": ["The values leave out spin–orbit coupling.", "The remaining notes are on the crystal's structure and ground state.", "r²SCAN can give a metal moments that are too large, or that the real one lacks, and can choose the wrong order."], "structure": {"cell": {"a": 5.404, "c": 3.571}, "sites": [["Sr", "2e", 0, 0.5, 0.5], ["Co", "1a", 0, 0, 0], ["Au", "1c", 0.5, 0.5, 0], ["N", "1b", 0, 0, 0.5]], "relaxed_in": "r²SCAN", "starting_structure": "a calculated one from the Open Quantum Materials Database"}, "values": {"log_moment_slope_with_log_volume": 1.06, "hydrostatic_bulk_modulus_GPa": 66.6}, "ground_state": {"method": "r²SCAN", "program": "dft", "energy_above_hull_meV_per_atom": 35, "magnetic_order": "antiferromagnetic"}, "notes_on_the_results": {"notes": ["With 2% less and more volume (steps of 0.02 in ln V), and the shape and atoms relaxed, in the same magnetic order, the pressure changes by +1.39 and −1.27 GPa, which is a bulk modulus of 66.6 GPa. Each 1% of volume changes a by 0.40% and c by 0.19%.", "The integral of the spin density's size, which is 0.34 μB per atom, changes by −2.17% when squeezed and by +2.08% when stretched, so d ln m/d ln V is 1.06."]}, "run_times": {"this_property": ["r²SCAN relaxation in a fixed cell, 5 runs (10 atoms, 567 k-points, spin-polarised, 1 step): 9 to 13 s each on 16 vCPUs (AMD EPYC), summing to 61 s."]}}